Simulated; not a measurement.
{"formula": "LaIr2Al9", "space_group": "I4_1/amd", "property": "orbital make-up of the electronic states", "method": {"name": "r²SCAN, with Löwdin's projections of the states", "program": "our DFT code", "known_error": "In our tests on 61 crystals, our DFT code and VASP agreed within 0.05 eV on a centre and 1 point on a share nine times in ten, but another choice of orbitals often changes a share by 10 to 60% of itself, and typically moves a centre by 0.1 eV, or by 0.3 for an early metal's d and 0.7 for a metal's p."}, "notes": ["Our DFT code projects the states on free atoms' orbitals, made orthogonal by Löwdin's method, and our own script averages over energy, so counts and shares are approximate.", "A shell's centre is the mean energy of the middle 80% of its filled states, over all its element's atoms, and its marks are the means around their 10% and 90% points. Its count includes its share of the bonds, so a formally empty shell has one too.", "Energies are from the Fermi level, and states are counted down to −12 eV, or −17 for La 5d and Al 3p. A shell may have gaps between its marks, so its centre is a mean and needn't be a level. Weight in a distant band can pull a mark far out, and the centre too.", "Densities of states are of both spins, and are converged to about 5%, except beside narrow peaks and in dips. Those at the Fermi level are averaged over about 0.1 eV, so beside a steep edge they take in its tail.", "The rest of the states lies in shells that aren't named, such as most elements' outer s, or in no orbital, as between the atoms. Most metals' empty p shells aren't projected on, so their neighbours' counts and shares take in part of that weight.", "The d shell of La is wide enough to take in part of the neighbours' states, so its weight in the filled states and at the Fermi level can be too high.", "The f shell of La is empty in the free atom, so its count is mixed in from other states, and its weight in the filled states and at the Fermi level depends much on the projection.", "These states are calculated without spin–orbit coupling, which would split Ir 5d."], "values": {"filled_shells": {"La 5d": {"electrons_per_atom": 2.4, "centre_eV": -2.66, "lower_mark_eV": -6.7, "upper_mark_eV": -0.3}, "La 4f": {"electrons_per_atom": 0.2, "centre_eV": -1.52, "lower_mark_eV": -4.7, "upper_mark_eV": -0.1}, "Ir 5d": {"electrons_per_atom": 8.2, "centre_eV": -3.75, "lower_mark_eV": -5.9, "upper_mark_eV": -1.7}, "Al 3p": {"electrons_per_atom": 2.1, "centre_eV": -4.35, "lower_mark_eV": -8.7, "upper_mark_eV": -1.0}}, "states_at_the_fermi_level_per_eV_per_atom": 0.38, "mean_states_per_eV_per_atom_in_ranges_from_the_fermi_level": {"−1.5 to 0 eV": 0.32, "−0.3 to 0 eV": 0.42, "0 to 0.3 eV": 0.33, "0 to 1.5 eV": 0.41}, "shares_at_the_fermi_level_percent": {"Al 3p": 45, "La 5d": 14, "Ir 5d": 13, "La 4f": 4, "the rest": 24}, "states_at_the_fermi_level_per_eV_per_atom_of_its_element": {"La 5d": 0.64, "La 4f": 0.17, "Ir 5d": 0.3, "Al 3p": 0.22}}, "structure": {"origin_choice": 2, "cell": {"a": 10.696, "c": 7.009}, "sites": [["La", "4a", 0, 0.75, 0.125], ["Ir", "8d", 0, 0, 0.5], ["Al", "4b", 0, 0.25, 0.375], ["Al", "32i", 0.1227, 0.0483, 0.1872]], "relaxed_in": "r²SCAN", "starting_structure": "a calculated one from the Alexandria database"}, "ground_state": {"method": "r²SCAN", "program": "our DFT code", "energy_above_hull_meV_per_atom": 20, "magnetic_order": "none"}, "notes_on_the_results": {"notes": ["Within 1.5 eV of the Fermi level the density of states, per eV and atom and averaged over about 0.1 eV, is highest (0.58) at the upper end of that range. Within 1.5 eV of the Fermi level it is lowest (0.21) at −1.05 eV."]}, "run_times": {"this_property": ["Our DFT code, r²SCAN single point with density of states (24 atoms, 6×6×6 k-mesh, 11×11×11 k-mesh for the density of states): 42 s on 16 vCPUs (AMD EPYC)."]}}